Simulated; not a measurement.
{"formula": "YPd2Al", "space_group": "R-3m", "property": "relaxed structure and formation energy", "method": {"name": "r²SCAN", "program": "dft", "known_error": "On alloys and other crystals with few anions or none in our tests, it missed measured formation enthalpies by 0.05 eV per atom and volumes by 1.5% on average. Its competing phases and elements may have used any of our builds. Put on one zero, their energies agreed within 0.13 meV per atom in nine of ten, but about one magnetic run in fifty ended in another state."}, "notes": ["A learned potential took the relaxation's first steps, and DFT finished it. No distortion of lower symmetry was looked for, except any that an order of spins or orbitals brings, so the crystal may be unstable against one.", "The hull is built from a list of measured and predicted phases of these elements, in the same method. Most of those were relaxed by a learned potential and then loosely by DFT, which in a few left the potential's cell as it was.", "In our tests the cohesive energies of 22 transition metals missed by 0.4 eV per atom on average, and a compound carries its elements' errors in proportion.", "The states at the Fermi level are averaged over about 0.1 eV.", "The formation energy is relative to hcp Y (ferromagnetic in r²SCAN, unlike the real metal; the moments lower that metal by about 40 meV per Y atom), fcc Pd (ferromagnetic in r²SCAN, unlike the real metal; the moments lower that metal by about 10 meV per Pd atom) and fcc Al."], "structure": {"cell": {"a": 4.38, "c": 13.603}, "sites": [["Y", "3a", 0, 0, 0], ["Pd", "6c", 0, 0, 0.2139], ["Al", "3b", 0, 0, 0.5]], "relaxed_in": "r²SCAN", "before_relaxation": {"source": "a calculated one from the Alexandria database", "space_group": "R-3m", "cell": {"a": 4.407, "c": 13.652}, "sites": [["Y", "3a", 0, 0, 0], ["Pd", "6c", 0, 0, 0.2157], ["Al", "3b", 0, 0, 0.5]]}}, "values": {"formation_energy_eV_per_atom": -0.919, "energy_above_hull_meV_per_atom": 43, "cohesive_energy_eV_per_atom": 4.9, "band_gap_eV": 0.0, "states_at_fermi_level_per_eV_per_atom": 0.5, "unenhanced_sommerfeld_coefficient_mJ_per_K2_per_mol_of_atoms": 1.17, "density_g_per_cm3": 7.25, "volume_Å3_per_atom": 18.83, "magnetic_order": "none", "dimensions_of_bonding": 3, "is_polar": false, "nearest_neighbours_Å": {"Pd–Al": 2.61, "Y–Pd": 2.91}, "neighbours": {"Y": "8 Pd (2 at 2.91 and 6 at 3.01 Å) and 6 Al at 3.40 Å", "Pd": "3 Al at 2.61 Å, 3 Pd at 2.84 Å and 4 Y (1 at 2.91 and 3 at 3.01 Å)", "Al": "6 Pd at 2.61 Å and 6 Y at 3.40 Å"}, "lowest_mixture_of_other_formulas": [{"formula": "YPd3Al2", "space_group": "P6_3/mmc", "share_of_atoms": 0.75, "formation_energy_eV_per_atom": -0.964, "structure_is_from": "OQMD"}, {"formula": "YPd", "space_group": "Cmcm", "share_of_atoms": 0.25, "formation_energy_eV_per_atom": -0.921, "structure_is_from": "the Materials Project"}], "energy_above_that_mixture_meV_per_atom": 34}, "notes_on_the_results": {"notes": ["The crystal lies 43 meV per atom above another structure of this formula, one from the Materials Project in space group P6_3/mmc. That structure has a formation energy of −0.962 eV per atom and 18.7 Å³ per atom, and is listed with 8 atoms in its primitive cell. On its own mesh of k-points, that structure's gap is zero in r²SCAN. The Materials Project or the COD lists a sample in that space group.", "No lower state came from starting with parallel or opposed spins."]}, "run_times": {"relaxation_and_ground_state": ["The learned potential PET-MAD, first guess at the structure, which DFT may not use (4 atoms): 12 s on 4 vCPUs (AMD EPYC).", "r²SCAN single point, 8 runs: from 5 s (4 atoms, 128 k-points, spin-polarised) to 20 s (8 atoms, 224 k-points, spin-polarised, light settings) on 4 vCPUs (Intel Xeon), summing to 73 s.", "r²SCAN single point (8 atoms, 256 k-points, spin-polarised, light settings): 13 s on 16 vCPUs (Intel Xeon).", "r²SCAN relaxation (4 atoms, 675 k-points, 5 steps): 13 s on 4 vCPUs (Intel Xeon).", "r²SCAN relaxation (4 atoms, 2,700 k-points, 7 steps): 16 s on 16 vCPUs (Intel Xeon).", "r²SCAN single point with band energies (4 atoms, 675 k-points, bands at 292 k-points): 12 s on 4 vCPUs (Intel Xeon).", "Together these used 15 vCPU-minutes."]}}